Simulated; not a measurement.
{"formula": "KCa4(BO3)3", "space_group": "Ama2", "property": "dielectric response", "method": {"name": "r²SCAN perturbation theory, at 0 K", "program": "dft", "known_error": "In our tests against measurements, in r²SCAN, electronic permittivities of main-group and closed-shell compounds were typically 4% too high (65 crystals), and static ones under 20 were 4% off (85, mostly measured at room temperature)."}, "notes": ["The indices and the reflectance, at normal incidence, hold well below the gap and above the vibrations, and the polarisability is by Clausius and Mossotti's relation. A single permittivity is a mean over directions, and the single index and the reflectance follow from the mean electronic permittivity. The principal indices are listed lowest first, and the birefringence is their spread.", "Tensors have x along a and y in the plane of a and b, and a Born tensor is that of the atom at its site's listed position, with a row for each direction of the field. An element's sites are numbered in the structure's order.", "The listed frequencies are harmonic, at Γ and transverse, with each degenerate set given once. Stability away from Γ wasn't calculated.", "The static permittivity is for a cell that keeps its shape, so it leaves out any part from a piezoelectric strain.", "The remaining notes are on the crystal's structure and ground state.", "The gap in r²SCAN is typically 20 to 30% too narrow, by our tests."], "structure": {"cell": {"a": 10.602, "b": 11.477, "c": 6.508}, "sites": [["K", "4b", 0.25, 0.0812, 0.0005], ["Ca", "4a", 0, 0, 0.469], ["Ca", "4b", 0.25, 0.3468, 0.2413], ["Ca", "8c", 0.0288, 0.2866, 0.6102], ["B", "4a", 0, 0, 0.8963], ["B", "4b", 0.25, 0.1211, 0.4438], ["B", "4b", 0.25, 0.3267, 0.8184], ["O", "4a", 0, 0, 0.1063], ["O", "4b", 0.25, 0.0342, 0.586], ["O", "4b", 0.25, 0.3523, 0.6134], ["O", "8c", 0.0264, 0.3983, 0.2909], ["O", "8c", 0.1376, 0.1657, 0.3636], ["O", "8c", 0.1379, 0.3087, 0.924]], "relaxed_in": "r²SCAN", "starting_structure": "a measured one from the Crystallography Open Database"}, "values": {"static_permittivity": 14.6, "electronic_permittivity": 2.99, "ionic_permittivity": 11.6, "refractive_index": 1.73, "principal_refractive_indices": [1.715, 1.721, 1.753], "birefringence": 0.038, "reflectance_below_the_gap": 0.072, "electronic_polarisability_Å3_per_formula_unit": 18.9, "static_permittivity_tensor": [[24.8, 0, 0], [0, 10.4, 0], [0, 0, 8.61]], "electronic_permittivity_tensor": [[2.96, 0, 0], [0, 2.94, 0], [0, 0, 3.07]], "born_charges_e": [{"site": "K", "mean": 1.18, "tensor": [[1.16, 0, 0], [0, 1.17, -0.02], [0, -0.02, 1.21]]}, {"site": "Ca1", "mean": 2.44, "tensor": [[2.41, 0.07, 0], [0.14, 2.3, 0], [0, 0, 2.62]]}, {"site": "Ca2", "mean": 2.45, "tensor": [[2.26, 0, 0], [0, 2.4, -0.26], [0, -0.27, 2.68]]}, {"site": "Ca3", "mean": 2.44, "tensor": [[2.46, 0.08, 0], [0.06, 2.43, 0], [0.03, -0.01, 2.41]]}, {"site": "B1", "mean": 1.92, "tensor": [[0.62, -0.6, 0], [-0.51, 2.49, 0], [0, 0, 2.66]]}, {"site": "B2", "mean": 1.98, "tensor": [[2.59, 0, 0], [0, 1.84, -1.16], [0, -1.02, 1.5]]}, {"site": "B3", "mean": 1.97, "tensor": [[2.59, 0, 0], [0, 0.67, -0.32], [0, -0.44, 2.65]]}, {"site": "O1", "mean": -1.83, "tensor": [[-1.13, 0.1, 0], [0.09, -1.72, 0], [0, 0, -2.62]]}, {"site": "O2", "mean": -1.83, "tensor": [[-1.56, 0, 0], [0, -2.14, 0.76], [0, 0.72, -1.8]]}, {"site": "O3", "mean": -1.83, "tensor": [[-1.68, 0, 0], [0, -1.23, 0.21], [0, 0.26, -2.56]]}, {"site": "O4", "mean": -1.87, "tensor": [[-1.36, 0.3, 0.11], [0.27, -2.28, -0.31], [0.1, -0.31, -1.98]]}, {"site": "O5", "mean": -1.9, "tensor": [[-2.36, 0.27, -0.26], [0.26, -1.73, 0.29], [-0.29, 0.23, -1.61]]}, {"site": "O6", "mean": -1.89, "tensor": [[-2.37, -0.17, 0.31], [-0.17, -1.3, 0.07], [0.32, 0.12, -2.0]]}], "infrared_active_frequencies_cm-1": [58, 85, 100, 106, 118, 119, 127, 132, 148, 149, 170, 182, 184, 189, 192, 194, 196, 200, 202, 207, 213, 222, 225, 227, 237, 237, 240, 241, 245, 252, 256, 258, 265, 269, 272, 274, 282, 289, 295, 298, 303, 303, 315, 323, 334, 335, 338, 350, 351, 574, 594, 597, 598, 616, 619, 631, 632, 635, 728, 728, 760, 760, 771, 779, 910, 913, 926, 932, 937, 1170, 1223, 1246, 1250, 1275, 1282, 1286, 1307, 1313], "permittivity_that_each_adds": [5.34, 0.02, 0.0, 0.1, 0.02, 0.0, 0.02, 0.01, 0.02, 0.24, 0.0, 0.38, 0.02, 0.11, 0.24, 0.07, 0.19, 0.35, 0.06, 0.01, 0.17, 0.07, 0.1, 0.36, 0.0, 0.17, 0.01, 0.0, 0.14, 0.07, 0.22, 0.66, 0.29, 0.03, 0.17, 0.06, 0.15, 0.0, 0.14, 0.0, 0.71, 0.0, 0.14, 0.02, 0.09, 0.01, 0.01, 0.13, 0.0, 0.0, 0.01, 0.0, 0.0, 0.0, 0.0, 0.0, 0.01, 0.0, 0.01, 0.04, 0.0, 0.01, 0.02, 0.0, 0.0, 0.0, 0.0, 0.0, 0.0, 0.08, 0.06, 0.0, 0.05, 0.14, 0.03, 0.01, 0.02, 0.0], "other_optical_frequencies_cm-1": [119, 144, 147, 168, 195, 201, 215, 239, 252, 261, 298, 310, 320, 367, 572, 607, 622, 933, 1174, 1285, 1294], "highest_polar_longitudinal_frequency_cm-1": 1376}, "ground_state": {"method": "r²SCAN", "program": "dft", "energy_above_hull_meV_per_atom": 0, "magnetic_order": "none"}, "notes_on_the_results": {"notes": ["Of the 11.6 that the ions add to the mean permittivity, 5.34 comes from the vibration at 58 cm⁻¹ (kinetic energy 54% Ca and 45% O). The polar vibrations' mean frequency, weighted by what each adds and taken over inverse squares, is 82 cm⁻¹.", "The lowest optical vibration's kinetic energy is 54% Ca and 45% O, and the highest one's 74% B and 26% O."]}, "run_times": {"this_property": ["r²SCAN DFPT Γ-point phonons, permittivity and Born charges with their ground state (34 atoms, 24 k-points, further k-points of its own for the field's response): 1.7 min on 16 vCPUs (AMD EPYC)."]}}